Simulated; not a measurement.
{"formula": "Ti2ZnN", "space_group": "P6_3/mmc", "property": "barrier to an atom's migration", "of": {"atom": "Zn", "mechanism": "interstitial", "path": "the easiest"}, "method": {"name": "r²SCAN in a supercell, on paths from nudged elastic bands in the learned potential PET-MAD", "program": "The DFT code, with UPET 0.3.1 and ASE 3.30 for the paths", "known_error": "For self-interstitials in our tests, plain r²SCAN was within 0.06 eV of the measured barrier in four pure metals, and 0.8 eV above it in platinum."}, "notes": ["The barrier is the least energy, above the lowest form of one isolated interstitial, at which the hops that were found join into an endless path. The energy to make the interstitial, its binding to other defects, and zero-point motion are left out.", "The supercell has 72 atoms and repeats every 9.0 Å, with the crystal's lattice held. The interstitial is neutral, since the crystal is a metal.", "The potential's own figures and the hops' lengths come from structures that the learned potential PET-MAD relaxed and DFT didn't. The potential was trained on r²SCAN.", "The search follows a limited number of forms and hops, and can miss a lower path.", "Fixed settings of the search for hops, unless a run says otherwise: BFGS relaxes the defect's forms to 0.015 eV/Å or for 150 steps, whichever comes first. Each hop is first relaxed halfway along, in up to 5 of the roomiest ways past the atoms in between. Only hops that may bear on a barrier, and a few more, get a band, by one of those ways. Another way gets one only if its middle lies below that band's top, so a lower way can be missed. A band starts with 5 to 9 images between its ends, and has springs of 1 eV/Å² and the improved tangent. FIRE moves it to 0.3 eV/Å or for 25 steps, and then, with its top image climbing and looser limits for the others, to 0.04 eV/Å or for 80 steps. A band that passes a resting place is split there. A top image that hasn't settled is then moved on its own, by BFGS. A hop is given up if its ends relax to other places, if over 0.12 eV/Å is left on its top image, or if an atom jumps over 2.2 Å between images. In a larger cell BFGS relaxes each form and saddle to 0.01 eV/Å or for 110 steps, with a saddle kept from moving along its band. Any band still running 120 minutes into the search is stopped, and so is any relaxation at 180 minutes.", "Fixed settings of DFT's correction of a hop: it takes up to 10 quasi-Newton steps, which start from the potential's force constants and move no atom over 0.2 Å. They end once the next is predicted to change the energy by under 0.02 eV, or 0.06 after the last that is allowed, and that change is added. A saddle whose first forces reach 0.15 eV/Å (rms) is also tested by a step off it, if any step is left."], "caution": "Some of these results are doubtful; see the notes after them.", "values": {"barrier_eV": 0.1, "path_crosses_the_crystal": "in the ab plane", "hops_calculated_in_DFT": [{"between": "two like interstitial sites", "atoms_move_by_Å": [1.74, 1.74], "saddle_above_the_lowest_form_eV": 0.1}], "neighbours_of_the_atom_that_moves_farthest": {"at_the_limiting_saddle": "6 Ti at 2.71 to 3.01 Å, 2 N at 3.36 Å, 3 Zn at 2.34 to 2.42 Å and 1 more Zn at 3.21 Å", "nearest_other_atom_there": "Zn at 3.71 Å", "nearest_Ti_there_had_they_not_moved": "2.67 to 3.07 Å", "nearest_Ti_when_it_is_on_its_lattice_site": "6 at 2.80 Å"}, "by_the_learned_potential_alone": {"barrier_without_size_correction_eV": 0.15, "energies_along_the_limiting_hop_without_size_correction_eV": [0.0, 0.04, 0.11, 0.15, 0.12, 0.05, 0.0], "limiting_hop_bows_by_Å": 0.0}}, "structure": {"cell": {"a": 3.005, "c": 13.303}, "sites": [["Ti", "4f", "1/3", "2/3", 0.5845], ["Zn", "2c", "1/3", "2/3", 0.25], ["N", "2a", 0, 0, 0]], "relaxed_in": "r²SCAN", "starting_structure": "a calculated one from the Open Quantum Materials Database"}, "ground_state": {"method": "r²SCAN", "program": "dft", "energy_above_hull_meV_per_atom": 39, "magnetic_order": "none"}, "notes_on_the_results": {"notes": ["As the potential relaxes it in this supercell, without DFT, the interstitial is at (0.00, 0.00, 0.25), with 6 Ti at 2.80 Å, 2 N at 3.36 Å and 3 Zn at 2.37 Å.", "The barrier isn't corrected for the strain between the defect and its periodic copies, which is often worth 0.1 eV. The potential's correction, from a cell of 288 atoms (16.1 Å), wasn't applied, since it would cancel over half of the barrier: it is −0.09 eV.", "On the potential's interstitial and saddle, r²SCAN found forces of 0.09 eV/Å (rms). Relaxing them in r²SCAN moved atoms by up to 0.10 Å. That took 1 step for the interstitial and 1 step for the saddle.", "No barrier is given for all three directions, since the search in the learned potential found no path in all three directions among the hops of up to 6.3 Å that it screened. Longer hops, and paths by way of any but the lowest few resting places, weren't tried.", "The saddle that limits the potential's easiest path in the larger cell lies there at 0.06 eV, against 0.15 eV in the supercell, so the cell's size may matter more than usual.", "In the supercell the potential has 0.15 eV for the saddle that limits its own easiest path, and on the same structures, with no atom moved, a second potential, PET-OMat, has 0.06 eV.", "The remaining notes are on the crystal's structure and ground state.", "The crystal lies 39 meV per atom above another structure of this formula, one from the Materials Project in space group Cmcm."]}, "run_times": {"this_property": ["The learned potential PET-MAD, relaxations and nudged elastic bands for an interstitial's hops, then single points of the smaller cell in PET-OMat (73 atoms, at least 1 path, minima and saddles relaxed again with 289 atoms): 2.0 min on 16 vCPUs (AMD EPYC).", "The learned potential PET-MAD, finite-difference Hessian to precondition DFT's steps, 2 runs (73 atoms): 57 to 65 s each on 4 vCPUs (AMD EPYC).", "r²SCAN single point, 4 runs (73 atoms, 100 k-points): 75 s to 2.2 min each on 16 vCPUs (AMD EPYC), summing to 6.6 min.", "Together these used 2.4 vCPU-hours."]}}